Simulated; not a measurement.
{"stack_from_the_bottom_up": "Cu(111) | Rh(111), with about 50% of the two first planes' atoms exchanged", "subject": "The electrical resistance and the adhesion of a join of two conductors whose first planes are mixed, as at the floor of a via in a chip's wiring.", "series": ["Joins of Cu(111) and Rh(111) (what changes is the share of the two first planes' atoms that have changed places)"], "method": {"structure": "Plane-wave PAW r²SCAN in our DFT code, at 0 K, with a smooth cutoff centred on 450 eV and no spin–orbit coupling. The slab has 125 atoms and 74 Å², with vacuum beyond it and a dipole correction. Its crystals share one plane lattice, at which each bulk was relaxed along the normal. Each lead's outer planes keep that bulk's spacing, and the upper ones move as one block. The rest was relaxed with 12 k-points in the plane and 0.2 eV of Gaussian smearing, without spin.", "search": "The learned potentials PET-MAD-XS and PET-MAD proposed forms, in 360 relaxations and short anneals. Those varied each crystal's translation and twin, and the number of each lead's atoms at its face (by whole formula units), which come from or go to its bulk. 2 of 2 independent searches ended within 0.01 J/m² of PET-MAD's lowest. r²SCAN relaxed 5 forms, and in the lowest 6 pairs of atoms were exchanged at random between the two first planes, of 13 and 12 atoms. That was done three times, and the lowest after relaxation is given. The mixing is imposed, and needn't be stable. The faces, their orientation and the repeat were chosen.", "resistance": "Landauer transmission at zero bias between two semi-infinite perfect crystals, from plane-wave PAW DFT in our DFT code, in r²SCAN, PBEsol and LAK (the meta-GGA of Lebeda, Aschebrock and Kümmel), all on one structure. The junction's potential comes from a slab of 250 atoms, with about 15 Å or more of each crystal, k-points that span 38 Å or more, a Gaussian smearing of 0.1 eV and no search for lower electronic states. Each crystal's potential comes from a bulk run of its own. The plane waves fade out smoothly around 450 eV in r²SCAN, 360 eV in PBEsol and 570 eV in LAK. The conductance per area, G, is averaged over the electrons' energies at 300 K, with the atoms at rest, and is summed over 74 inequivalent k-points in r²SCAN, on a fixed mesh of 12×12. With G₁ and G₂ the perfect crystals' ballistic conductances, the specific resistance is 1/G − (1/G₁ + 1/G₂)/2, a formula that takes the arriving electrons' directions to be randomised. 1 fΩ m² is 10⁻¹⁵ Ω m².", "adhesion": "The work of adhesion parts two materials. A bare lead is left with a perfect, pure face, for which any atoms come from or go to its bulk. So it includes the energy of unmixing. Each half keeps the stack's plane lattice, and was shaken and relaxed by r²SCAN, with no search for reconstructions. The energies are single points with 24 k-points and 0.15 eV of smearing, extrapolated to none, each with a search for lower electronic states, which tries other magnetic orders in r²SCAN only. PBEsol and RPBE use r²SCAN's structures, scaled evenly to their own mean volume of the two leads."}, "checks_and_errors": {"resistance": "This method missed its lab check. On sharp joins of 27 pairs of elemental metals, the main method differed from the resistances measured in cold, mostly sputtered multilayers by a factor of 1.8 on average, with 16 too high, and several off by over threefold. A magnet counted by a quarter of the sum of its two spins' resistances. Without the 4 pairs that mix most in those samples the mean factor was 1.6. Where two pairs' measurements differ by over 75%, it ordered them rightly 83% of the time. Through a layer of h-BN it was many orders of magnitude under the one measurement, whose transferred sheet may not have been in clean contact. We found no usable measurement for a conducting liner, a residue or a compound's join. As a second code, SIESTA with TBtrans repeated 88 of our smaller junctions in PBEsol, on the same structures and by the same formula. Of those, 53 had a liner or residue, and 81 were drawn at random. It gave no result on 2 more. It hadn't finished 2 more. Our DFT code's whole resistance differed from SIESTA's by a median 1.9%, and by at most 17%.", "adhesion": "Works of adhesion missed our lab check, on 12 similar pairs, nearly all with Cu. Clean cells at 0 K differed from the measurements, most of which were made hot, by 99% of their size on average (10 too high).", "our_tests_of_these_stacks": "In 12 stacks, longer leads with refined k-points moved the resistance by under 4%, but by 9% through graphene. In eight, denser k-points moved the work by under 1%. The other samples show how much the arrangement matters.", "limits": "Each arrangement is one small periodic patch. A small repeat has no widely spaced misfit dislocations, and fixes the crystals' orientation and strain."}, "layers_in_r²SCAN": {"lower Cu": {"crystal": "fcc", "surface_cells": 13, "principal_strains_in_the_plane_percent": [1.1, 1.1], "strain_along_the_normal_percent": -0.8}, "upper Rh": {"crystal": "fcc", "surface_cells": 12, "principal_strains_in_the_plane_percent": [-1.0, -1.0], "strain_along_the_normal_percent": 0.6, "least_angle_between_its_closest_rows_and_those_of_the_crystal_below_deg": 16}, "atoms_added_to_the_lower_and_the_upper_lead's_perfect_face": [0, 0]}, "resistance": {"by_method": {"r²SCAN": {"specific_resistance_fOhm_m2": 0.702, "conductance_per_fOhm_m2": 0.7278, "perfect_crystal's_ballistic_conductance_per_fOhm_m2": {"lower Cu": 1.11, "upper Rh": 2.25}, "percent_of_channels_reflected": {"lower Cu": 34.6, "upper Rh": 67.6}, "percent_that_must_reflect_for_want_of_a_channel_at_the_same_wavevector_of_this_cell": {"lower Cu": 0.0, "upper Rh": 51.0}, "change_in_the_resistance_on_every_other_k_point_percent": -0.2}, "PBEsol": {"specific_resistance_fOhm_m2": 0.7, "conductance_per_fOhm_m2": 0.7279, "perfect_crystal's_ballistic_conductance_per_fOhm_m2": {"lower Cu": 1.11, "upper Rh": 2.23}, "percent_of_channels_reflected": {"lower Cu": 34.5, "upper Rh": 67.4}, "percent_that_must_reflect_for_want_of_a_channel_at_the_same_wavevector_of_this_cell": {"lower Cu": 0.0, "upper Rh": 50.0}, "change_in_the_resistance_on_every_other_k_point_percent": 0.6}, "LAK": {"specific_resistance_fOhm_m2": 0.704, "conductance_per_fOhm_m2": 0.7284, "perfect_crystal's_ballistic_conductance_per_fOhm_m2": {"lower Cu": 1.11, "upper Rh": 2.27}, "percent_of_channels_reflected": {"lower Cu": 34.6, "upper Rh": 67.9}, "percent_that_must_reflect_for_want_of_a_channel_at_the_same_wavevector_of_this_cell": {"lower Cu": 0.0, "upper Rh": 51.0}, "change_in_the_resistance_on_every_other_k_point_percent": -1.0}}, "range_across_methods_as_percent_of_their_mean": 0.5, "what_it_adds_to_a_via_of_10_by_10_nm_in_r²SCAN_ohm": 7.02, "specific_resistance_if_the_join_scattered_every_electron_at_random_from_r²SCAN's_leads_fOhm_m2": 0.672}, "adhesion": {"lower Cu | upper Rh": {"work_of_adhesion_J_m2": {"r²SCAN": 3.04, "PBEsol": 3.17, "RPBE": 2.24}, "work_functions_of_the_parted_faces_in_r²SCAN_eV": {"lower half": 4.8, "upper half": 5.17}}}, "other_samples": [{"r²SCAN_energy_over_the_given_form_J_m2": 0.03, "r²SCAN_specific_resistance_fOhm_m2": 0.817}, {"r²SCAN_energy_over_the_given_form_J_m2": 0.043, "r²SCAN_specific_resistance_fOhm_m2": 0.77}], "bonds_and_charges_in_r²SCAN": {"lower Cu | upper Rh": {"pairs_of_the_two_materials": {"Cu-Rh": {"shortest_A": 2.44, "within_3.29_A": {"per_nm2": 119.7, "mean_A": 2.65}}}, "atoms_at_the_interface": {"lower Cu": {"Cu": {"atoms": 13, "mean_bader_charge_e": 0.12, "mean_hirshfeld_moment_muB": -0.01}}, "upper Rh": {"Rh": {"atoms": 12, "mean_bader_charge_e": -0.16, "mean_hirshfeld_moment_muB": -0.03}}}}, "the leads' deeper relaxed planes": {"lower Cu": {"Cu": {"atoms": 26, "mean_bader_charge_e": 0.03, "mean_hirshfeld_moment_muB": 0.0}}, "upper Rh": {"Rh": {"atoms": 24, "mean_bader_charge_e": -0.01, "mean_hirshfeld_moment_muB": -0.07}}}, "net_bader_charge_e_per_nm2": {"lower Cu": 3.1, "upper Rh": -3.1}}, "notes": ["r²SCAN found moments of up to 0.3 μB in the stack and 0.4 μB in the upper half, counting the slab's far faces. The other methods' single points lost them, so those moments may be an artefact of r²SCAN."], "structure": {"about": "The relaxed slab. Its first 26 atoms and its next 24 are perfect crystal, which the lower and the upper lead continue.", "cell_A": [[9.2129, 0.0, 0.0], [-4.6064, 7.9786, 0.0], [0.0, 0.0, 33.0]], "atoms_A": [["Cu", 4.961, 4.092, 8.549], ["Cu", 4.252, 6.547, 8.549], ["Cu", 8.15, 1.023, 8.549], ["Cu", -1.772, 3.478, 8.549], ["Cu", -2.48, 5.933, 8.549], ["Cu", 1.417, 0.409, 8.549], ["Cu", 0.709, 2.864, 8.549], ["Cu", 0.0, 5.319, 8.549], ["Cu", -0.709, 7.774, 8.549], ["Cu", 3.189, 2.25, 8.549], ["Cu", 2.48, 4.705, 8.549], ["Cu", 1.772, 7.16, 8.549], ["Cu", 5.669, 1.637, 8.549], ["Cu", 3.898, 5.114, 6.5], ["Cu", 3.189, 7.569, 6.5], ["Cu", 7.087, 2.046, 6.5], ["Cu", 6.378, 4.501, 6.5], ["Cu", -3.543, 6.956, 6.5], ["Cu", 0.354, 1.432, 6.5], ["Cu", -0.354, 3.887, 6.5], ["Cu", -1.063, 6.342, 6.5], ["Cu", 2.835, 0.818, 6.5], ["Cu", 2.126, 3.273, 6.5], ["Cu", 1.417, 5.728, 6.5], ["Cu", 5.315, 0.205, 6.5], ["Cu", 4.606, 2.66, 6.5], ["Rh", 0.496, 7.066, 23.563], ["Rh", 2.8, 0.417, 23.563], ["Rh", 0.496, 1.747, 23.563], ["Rh", 7.406, 3.077, 23.563], ["Rh", 5.103, 4.407, 23.563], ["Rh", 2.8, 5.736, 23.563], ["Rh", 7.406, 0.417, 23.563], ["Rh", 5.103, 1.747, 23.563], ["Rh", 2.8, 3.077, 23.563], ["Rh", 0.496, 4.407, 23.563], ["Rh", -1.807, 5.736, 23.563], ["Rh", 5.103, 7.066, 23.563], ["Rh", 2.032, 7.066, 25.77], ["Rh", 4.335, 0.417, 25.77], ["Rh", 2.032, 1.747, 25.77], ["Rh", -0.271, 3.077, 25.77], ["Rh", 6.638, 4.407, 25.77], ["Rh", 4.335, 5.736, 25.77], ["Rh", 8.942, 0.417, 25.77], ["Rh", 6.638, 1.747, 25.77], ["Rh", 4.335, 3.077, 25.77], ["Rh", 2.032, 4.407, 25.77], ["Rh", -0.271, 5.736, 25.77], ["Rh", -2.575, 7.066, 25.77], ["Cu", -4.043, 7.101, 16.944], ["Cu", -1.768, 3.564, 14.667], ["Cu", -1.734, 3.012, 16.994], ["Cu", 1.38, 0.401, 14.779], ["Cu", 0.721, 2.949, 14.808], ["Cu", -0.007, 5.3, 14.815], ["Cu", 0.526, 4.328, 17.002], ["Cu", -1.689, 5.625, 17.074], ["Cu", 2.454, 4.649, 14.765], ["Cu", 0.491, 1.723, 16.964], ["Cu", 2.731, 3.165, 17.031], ["Cu", 4.871, 4.053, 14.579], ["Cu", 4.223, 6.487, 14.763], ["Cu", 7.137, 2.079, 12.571], ["Cu", 6.357, 4.513, 12.621], ["Cu", -3.57, 6.966, 12.665], ["Cu", 0.403, 1.456, 12.644], ["Cu", -0.322, 3.894, 12.665], ["Cu", -1.091, 6.305, 12.661], ["Cu", 2.829, 0.801, 12.63], ["Cu", 2.144, 3.271, 12.671], ["Cu", 1.408, 5.723, 12.688], ["Cu", 5.319, 0.163, 12.595], ["Cu", 4.597, 2.638, 12.579], ["Cu", 3.859, 5.137, 12.633], ["Cu", 3.21, 7.601, 12.655], ["Cu", 6.021, 3.075, 10.575], ["Cu", 5.302, 5.536, 10.595], ["Cu", 0.005, 0.013, 10.598], ["Cu", -0.684, 2.465, 10.581], ["Cu", -1.418, 4.898, 10.598], ["Cu", -2.134, 7.357, 10.601], ["Cu", 1.787, 1.848, 10.591], ["Cu", 1.071, 4.304, 10.608], ["Cu", 0.341, 6.734, 10.595], ["Cu", 4.248, 1.214, 10.571], ["Cu", 3.538, 3.694, 10.588], ["Cu", 2.821, 6.16, 10.605], ["Cu", 6.73, 0.62, 10.579], ["Rh", 8.231, 1.148, 14.772], ["Rh", 7.367, 0.392, 17.029], ["Rh", 5.043, 1.802, 17.015], ["Rh", 5.731, 1.656, 14.639], ["Rh", -0.705, 7.708, 14.746], ["Rh", 3.166, 2.193, 14.805], ["Rh", 2.773, 0.442, 16.985], ["Rh", 1.831, 7.154, 14.809], ["Rh", -2.583, 5.899, 14.821], ["Rh", 5.187, 4.452, 16.974], ["Rh", 2.834, 5.774, 16.987], ["Rh", 0.462, 7.026, 17.006], ["Rh", -2.584, 7.083, 19.16], ["Rh", 8.929, 0.416, 19.154], ["Rh", 6.64, 1.746, 19.156], ["Rh", 4.341, 3.098, 19.164], ["Rh", 2.039, 4.408, 19.182], ["Rh", -0.26, 5.73, 19.194], ["Rh", 4.324, 0.42, 19.152], ["Rh", 2.018, 1.752, 19.16], ["Rh", -0.265, 3.081, 19.169], ["Rh", 6.647, 4.401, 19.18], ["Rh", 4.352, 5.738, 19.148], ["Rh", 2.029, 7.05, 19.192], ["Rh", -1.045, 7.066, 21.381], ["Rh", 1.263, 0.421, 21.372], ["Rh", 8.174, 1.744, 21.378], ["Rh", 5.871, 3.077, 21.38], ["Rh", 3.571, 4.409, 21.381], ["Rh", 1.259, 5.728, 21.401], ["Rh", 5.869, 0.415, 21.377], ["Rh", 3.563, 1.747, 21.378], ["Rh", 1.26, 3.079, 21.379], ["Rh", -1.04, 4.404, 21.375], ["Rh", 5.875, 5.735, 21.382], ["Rh", 3.571, 7.064, 21.38]]}, "run_times": ["r²SCAN relaxation of a bulk crystal, in our DFT code, 2 runs (1 atoms): 4 to 5 s each on 8 vCPUs (AMD EPYC).", "r²SCAN relaxation of the bulk crystals on their common plane lattice, in our DFT code (1 atoms): 14 s on 8 vCPUs (AMD EPYC).", "search for the stack's forms with the learned potentials PET-MAD-XS and PET-MAD, 2 runs (125 atoms): 368 to 532 s each on 16 vCPUs (AMD EPYC).", "r²SCAN relaxation of the stack, in our DFT code, 8 runs (124 to 125 atoms): 17 to 46 s each on one H200.", "r²SCAN single point of a strained bulk crystal, in our DFT code (1 atoms): 19 s on 8 vCPUs (AMD EPYC).", "r²SCAN single point, in our DFT code, 5 runs (60 to 125 atoms): 26 to 200 s each on one H200.", "r²SCAN relaxation of one of the parted halves, in our DFT code, 2 runs (60 to 65 atoms): 10 to 14 s each on one H200.", "PBEsol relaxation of a bulk crystal, in our DFT code, 2 runs (1 atoms): 5 to 9 s each on 8 vCPUs (AMD EPYC).", "PBEsol single point, in our DFT code, 3 runs (60 to 125 atoms): 14 to 31 s each on one H200.", "RPBE relaxation of a bulk crystal, in our DFT code, 2 runs (1 atoms): 5 to 6 s each on 8 vCPUs (AMD EPYC).", "RPBE single point, in our DFT code, 3 runs (60 to 125 atoms): 18 to 33 s each on one H200.", "r²SCAN transmission in our DFT code, 3 runs (250 atoms): 132 to 139 s each on one H200.", "PBEsol transmission in our DFT code (250 atoms): 116 s on one H200.", "LAK transmission in our DFT code (250 atoms): 191 s on one H200."]}